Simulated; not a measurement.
{"formula": "Mg2SbN3", "space_group": "Cmc2_1", "property": "point defect", "of": {"defect": "Al on Mg's site"}, "method": {"name": "r²SCAN supercell at one k-point, searched from several starting structures in PBEsol, corrected for its size, and set against HSE06's band edges", "program": "VASP 6.6.1, with our DFT code for the band edges and the permittivity, and pydefect 0.10.1 for the correction", "known_error": "Twenty donors' levels were 0.15 eV from measured ones on average, but the seven deeper than 0.1 eV were 0.4 off and the worst 1.4; formation energies were 0.5 eV off for Schottky and Frenkel pairs, nearly all in halides, and a like calculation of neutral oxygen vacancies was 0.8 eV off."}, "notes": ["Charges from +1 to −1 were calculated, in a supercell of 72 atoms whose images lie 10.3 Å apart. There, at one mean-value k-point, away from Γ, VASP relaxed eleven defect structures with PBEsol, and then, with r²SCAN, the best at each charge that the defect held. A relaxation stops, often at its first step in the second functional, once it is predicted to gain under 4 meV more in the first or 8 meV in the second, and that gain is counted. One that runs out of steps may have up to 50 meV left. The size correction (after Kumagai and Oba) uses a static permittivity of 8.1 to 10.4 by axis.", "The remaining notes are on the crystal's structure and ground state.", "The gap in r²SCAN is typically 20 to 30% too narrow, by our tests."], "caution": "Some of these results are doubtful; see the notes after them.", "structure": {"cell": {"a": 10.257, "b": 5.897, "c": 5.357}, "sites": [["Mg", "8b", 0.1703, 0.1622, 0], ["Sb", "4a", 0, 0.3244, 0.4942], ["N", "4a", 0, 0.347, 0.8752], ["N", "8b", 0.1606, 0.1745, 0.3893]], "relaxed_in": "r²SCAN", "starting_structure": "a calculated one from the Materials Project"}, "values": {"host_band_gap_eV": 2.7, "stable_charges": [1, 0], "transition_levels": [{"charges": "+1/0", "above_valence_band_eV": 2.66, "below_conduction_band_eV": 0.04, "kind": "shallow donor"}], "formation_energy_with_fermi_level_at_valence_band_top_eV": {"+1": -1.03, "0": 1.64, "-1": 4.94}, "formation_energy_with_fermi_level_in_mid_gap_eV": 0.32, "growth_for_these_energies": {"chemical_potentials_from_elements_at_0_K_eV": {"Al": -3.36, "Mg": -1.49}, "in_equilibrium_with": ["elemental Sb", "solid Mg₃N₂ from the Materials Project", "solid Mg₂AlSbN₄ from our own calculations"]}}, "ground_state": {"method": "r²SCAN", "program": "our DFT code", "energy_above_hull_meV_per_atom": 0, "magnetic_order": "none"}, "notes_on_the_results": {"notes": ["Aligned by the mean electrostatic potential, HSE06's valence-band top lies 0.56 eV below r²SCAN's, and its conduction-band bottom 0.16 eV above r²SCAN's, whose gap is 1.99 eV with the supercell's settings. These values leave out spin–orbit coupling, which hardly changes the ground state's gap. Unless it is said below, a deep level stays put while those edges move, so its depth changes by that edge's shift.", "The level (+1/0) is shallow: no deeper state of its electron was found by a search that began in PBEsol, and a hydrogen-like model with a calculated band mass of 0.24 free-electron masses binds it by roughly 0.042 eV. No negative state was found to be stable in the gap (though the crossing (+1/−1) lies only 0.28 eV inside the conduction band).", "At a charge of +1, it has 4 N at 1.91 to 2.00 Å, where Mg had 4 N at 2.07 to 2.16 Å.", "At a charge of −1 it or the atoms near it can rearrange, but the best such structure that was found misses being stable by 0.60 eV where it comes nearest: it has 4 N at 1.87 to 1.98 Å, where Mg had 4 N at 2.07 to 2.16 Å, and one N atom has moved 0.9 Å towards the defect's site.", "By these energies the crystal can't form from N₂ at 1000 K and 1 bar (−1.03 eV for N), so the growth that needs the least of that gas is taken, whether or not it is the best.", "At a charge of −1 the extra electrons spread widely from each of the search's usual starting structures that settled in PBEsol, whose conduction band lies too low. So four distorted starting structures were relaxed again at a k-point where that band lies 0.64 eV higher. The lowest structure that kept those electrons localised was relaxed in r²SCAN at the usual k-point, and kept them there too.", "With the Fermi level less than 1.03 eV above the valence-band top its energy is below zero, so it would form until it had pushed the Fermi level back.", "Only the nearest neighbours are listed, so longer bonds may be left out. HSE06 often makes so wide a gap too narrow, by a few tenths of an eV or, in the widest, by over 2 eV, so levels may lie further from one edge or both than is given, and one just inside the true gap may be missed. The edges' error also passes into the formation energies of charged states, and of those with a shallow or localised carrier.", "The remaining notes are on the crystal's structure and ground state.", "An estimate puts this formula's other structure higher. It rests on a stored DFT result in our DFT code's r²SCAN+rVV10, shifted by a fit to the scale of our DFT code's r²SCAN. Only the shift depends on a structure that a learned potential relaxed."]}, "run_times": {"this_property": ["Our DFT code, r²SCAN single point (12 atoms, 72 k-points): 8 s on 4 vCPUs (AMD EPYC).", "Our DFT code, HSE06 single point with band energies (12 atoms, 64 k-points, bands at 2 k-points): 38 s on 16 vCPUs (AMD EPYC).", "Our DFT code, r²SCAN single point with band energies (12 atoms, 150 k-points, bands at 4 k-points): 11 s on 4 vCPUs (AMD EPYC).", "Our DFT code, r²SCAN DFPT Γ-point phonons, permittivity and Born charges with their ground state (12 atoms, 96 k-points, further k-points of its own for the field's response): 3.0 min on 4 vCPUs (Intel Xeon Platinum 8488C).", "pydefect, finite-size charge corrections, 17 runs: 2 to 3 s each on 4 vCPUs (AMD EPYC), summing to 38 s.", "Its runs, timed or not, include those on the perfect crystal, and any on an element, but not those behind its hull of competing phases."]}}